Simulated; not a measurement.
{"material": "amorphous SiO₂/largely crystalline HfO₂ with an oxide layer of 75% Al and 25% Nb", "family": "dipole layers between amorphous silica and largely crystalline hafnia", "design": {"dopant": "Nb", "codopant": "Al", "share": 75}, "added_cations_1e14_per_cm2": {"Al": 5.44, "Nb": 1.81}, "method": "Learned potentials made this structure. NEP89 quenched the two films, and PET-MAD relaxed them, and then, with every mass set to 25 u, melted the middle of the stack at 5000 K, held it at 3200 K for 4.5 ps, cooled it to 1400 K in 9 ps and then to 100 K, and relaxed it. r²SCAN at 500 eV (PAW, Γ point, dipole correction) then relaxed it for up to 12 steps, towards 0.12 eV/Å. Atoms tagged 0 stayed where the potentials put them, and those tagged 2 moved as one body. The undoped stacks' and crystalline oxides' values were calculated beforehand in the DFT code, with the same PAW files. A threshold shift is the vacuum step of a blank, which is the same stack with a layer of HfO₂, less this stack's.", "check_against_measurements": "This method missed its check: for six elements, differences between mean shifts were 0.32 V off, where 0.25 was allowed and predicting no change gives 0.44. That supports a large change's direction, and not its size. The other quantities are unchecked. Measured with Al alone, in other stacks: +40 mV for each 10¹⁴/cm² (Suarez-Segovia et al., IEEE Electron Device Letters), and +0.12 V for 0.56 nm of its oxide (Zheng et al., IEEE Transactions on Electron Devices, 2022). No measured shift was compared for Nb.", "limits": "There is no silicon channel, gate metal or fixed charge, and the layer was put at the interface by hand. The potentials have no explicit long-range electrostatics. PET-MAD's energies favour large dipoles more than r²SCAN's do, so it probably exaggerates differences between layers. The slab's free faces can set its gap. The melt's height is fixed by an assumed volume for each oxide, which the added thickness mostly repeats.", "note": "This is one small glass. Its step scatters from glass to glass by 0.6 to 1.2 V, depending on the layer, so only the mean of many is a prediction. A state's shares are as the DFT code divides it among the atoms, and another division would give other shares.", "zero_of_the_shifts": "The blank only adds HfO₂ to HfO₂, which should shift nothing, yet its vacuum step lies 0.26 ± 0.05 V from that of the stack with no layer, for an unknown cause. So the zero of these shifts is unsure by about that much, and those from the blank were mostly more negative than the measured ones.", "threshold_shift_of_all_cells_V": {"mean": 0.291, "standard_error": 0.074, "cells": 128, "mean_from_the_stack_with_no_layer": 0.556}, "r2SCAN": {"vacuum_step_hafnia_less_silica_eV": -1.592, "slab_gap_eV": 3.216, "highest_filled_state_shares": {"O": 0.96, "Si": 0.03, "Hf": 0.0, "Al": 0.02, "Nb": 0.0}, "lowest_empty_state_shares": {"O": 0.34, "Si": 0.0, "Hf": 0.07, "Al": 0.0, "Nb": 0.58}, "threshold_shift_V": 0.131, "largest_force_left_eV_per_angstrom": 0.1, "dopants": {"Al": {"effective_coordination_number": 3.99, "oxygen_bond_angstrom": 1.768, "share_of_its_oxygens_on_Si": 0.55, "share_of_its_oxygens_on_Hf": 0.25}, "Nb": {"effective_coordination_number": 4.37, "oxygen_bond_angstrom": 1.898, "share_of_its_oxygens_on_Si": 0.22, "share_of_its_oxygens_on_Hf": 0.56}}, "Si_O_Si_bridges": 42, "oxygens_on_one_Si": 12, "O_O_bonds": 0}, "structure_from_the_learned_potentials": {"cell_angstrom": [10.5, 10.5, 29.0], "elements": "O Si O O O O O O O O O O O Si Si Si O O Si Si O O O O Si Si O Si Si O Si O Si O O O O Si O Si Si O O O Si O O O O O Si O O O O O O O Si O Si O Si O O Si Si Si Si O O O Hf O O Hf Hf O O O O O O O O O O O O Hf O O O Hf O Hf O O O O O O Hf O Hf O O Hf Hf Hf O O Hf O O O Hf Hf O O O O Hf O Hf Hf O Hf O Hf O Hf O O Hf Hf O O O Hf O O O Hf Al O Al O Al O O O Al Nb O O O Al Al O Nb O O O O O", "tags": "0110011100010000110011011111000110010011100000101001011000011110001100111112112222211121222111121121222111221121222211221121212211222112221112121111111111111111111111", "positions_angstrom": [[9.02, 7.674, 6.141], [0.447, 0.93, 14.847], [3.124, 5.88, 10.714], [6.569, 7.898, 8.751], [5.704, 0.952, 7.793], [2.704, 9.225, 12.732], [4.121, 8.267, 10.695], [2.606, 1.927, 9.451], [7.184, 9.766, 6.203], [5.627, 4.313, 5.575], [6.888, 3.154, 7.46], [1.607, 4.416, 9.357], [9.786, 10.264, 6.101], [10.114, 6.482, 6.479], [3.222, 9.884, 6.421], [6.782, 3.162, 5.832], [9.554, 0.133, 15.068], [10.432, 8.1, 12.582], [4.653, 4.762, 6.841], [9.652, 3.538, 6.116], [5.682, 6.165, 10.474], [0.664, 6.699, 10.455], [3.261, 10.345, 7.973], [5.821, 2.841, 9.815], [4.381, 6.772, 11.214], [1.901, 6.023, 9.687], [2.176, 10.006, 10.353], [8.831, 4.534, 11.677], [9.175, 4.836, 8.738], [6.327, 1.685, 5.341], [5.993, 0.391, 6.269], [7.154, 9.919, 10.42], [3.424, 9.585, 11.362], [0.166, 2.249, 5.974], [3.303, 5.57, 6.416], [0.482, 1.385, 13.282], [5.41, 5.811, 7.807], [2.508, 6.942, 6.833], [2.62, 5.102, 13.583], [6.088, 3.133, 11.416], [7.756, 8.81, 9.47], [2.224, 7.022, 8.426], [3.272, 8.268, 6.341], [9.987, 6.098, 8.071], [8.67, 9.215, 6.632], [1.891, 0.118, 5.8], [8.77, 7.884, 10.374], [4.352, 3.371, 7.677], [6.747, 1.821, 12.019], [10.084, 5.055, 5.669], [0.534, 0.724, 6.504], [9.582, 4.454, 10.242], [1.067, 7.062, 6.122], [6.92, 10.046, 13.359], [7.277, 4.27, 11.642], [8.748, 9.251, 8.253], [8.274, 3.358, 5.26], [9.363, 3.619, 7.699], [5.638, 2.512, 8.266], [4.741, 3.685, 12.077], [0.358, 2.512, 12.177], [2.934, 7.488, 14.93], [9.953, 7.328, 11.268], [4.597, 10.316, 5.701], [0.81, 0.624, 8.133], [6.348, 6.304, 9.007], [1.639, 2.991, 10.138], [3.565, 6.268, 14.075], [2.168, 0.381, 9.023], [7.698, 5.417, 9.002], [9.153, 6.083, 12.2], [1.892, 3.218, 11.826], [0.364, 7.482, 18.553], [1.826, 0.018, 15.066], [6.964, 8.969, 19.629], [1.965, 0.745, 23.307], [1.886, 10.08, 19.626], [4.608, 5.526, 15.15], [3.714, 7.144, 23.739], [3.714, 9.951, 23.68], [7.213, 9.953, 23.687], [7.216, 1.894, 23.738], [3.715, 4.702, 23.685], [5.898, 1.384, 18.732], [5.211, 3.815, 17.77], [5.395, 6.499, 17.886], [8.955, 4.748, 21.731], [1.973, 8.784, 18.056], [8.964, 7.469, 21.924], [8.964, 0.747, 23.31], [5.463, 9.996, 21.726], [6.719, 0.979, 16.049], [3.8, 6.059, 19.807], [5.343, 10.195, 19.657], [0.297, 8.802, 20.03], [1.965, 5.996, 23.312], [9.077, 7.204, 17.618], [3.278, 2.397, 14.205], [8.954, 9.997, 21.726], [8.851, 2.094, 17.999], [7.213, 4.704, 23.693], [5.464, 4.748, 21.731], [5.466, 0.746, 23.311], [4.05, 1.234, 16.802], [5.693, 5.029, 19.633], [3.71, 8.764, 20.081], [3.714, 1.892, 23.737], [0.216, 3.332, 22.212], [0.276, 2.582, 17.857], [1.978, 4.866, 19.605], [1.962, 4.744, 21.729], [1.987, 6.308, 18.094], [3.717, 8.582, 22.209], [1.966, 2.217, 21.92], [5.465, 7.469, 21.926], [1.962, 9.992, 21.724], [3.615, 7.541, 18.443], [8.912, 4.76, 19.59], [0.212, 9.951, 23.677], [0.216, 7.144, 23.737], [3.565, 0.805, 19.716], [0.182, 3.521, 19.99], [0.215, 8.581, 22.208], [2.192, 3.479, 18.091], [7.215, 3.337, 22.215], [7.108, 7.731, 18.07], [7.216, 7.145, 23.74], [3.716, 3.333, 22.211], [0.134, 6.061, 19.881], [7.074, 2.418, 17.421], [0.216, 1.892, 23.737], [8.963, 5.998, 23.315], [5.467, 2.219, 21.926], [7.186, 3.64, 20.142], [8.886, 5.372, 16.351], [5.466, 5.997, 23.316], [8.965, 2.221, 21.924], [0.214, 4.702, 23.683], [7.317, 6.308, 19.71], [3.822, 2.348, 18.474], [3.814, 3.598, 20.103], [1.965, 7.466, 21.922], [1.034, 0.98, 18.659], [7.214, 8.586, 22.212], [3.287, 3.59, 12.994], [9.709, 3.55, 12.63], [5.36, 10.306, 16.47], [8.508, 8.144, 14.512], [3.354, 1.078, 15.205], [10.091, 4.596, 17.704], [7.554, 4.596, 17.924], [4.869, 9.228, 17.875], [2.912, 9.134, 14.401], [5.912, 5.096, 16.347], [7.148, 6.474, 16.109], [7.195, 3.884, 15.668], [10.019, 5.862, 14.886], [9.635, 7.069, 13.745], [6.318, 0.183, 11.743], [0.26, 2.159, 10.58], [7.841, 9.803, 14.886], [6.854, 9.079, 16.432], [4.585, 0.164, 11.529], [0.529, 2.126, 15.915], [4.507, 6.774, 12.833], [4.316, 10.038, 15.023]]}, "structure_after_r2SCAN": {"cell_angstrom": [10.5, 10.5, 29.0], "elements": "O Si O O O O O O O O O O O Si Si Si O O Si Si O O O O Si Si O Si Si O Si O Si O O O O Si O Si Si O O O Si O O O O O Si O O O O O O O Si O Si O Si O O Si Si Si Si O O O Hf O O Hf Hf O O O O O O O O O O O O Hf O O O Hf O Hf O O O O O O Hf O Hf O O Hf Hf Hf O O Hf O O O Hf Hf O O O O Hf O Hf Hf O Hf O Hf O Hf O O Hf Hf O O O Hf O O O Hf Al O Al O Al O O O Al Nb O O O Al Al O Nb O O O O O", "tags": "0110011100010000110011011111000110010011100000101001011000011110001100111112112222211121222111121121222111221121222211221121212211222112221112121111111111111111111111", "positions_angstrom": [[9.02, 7.674, 6.141], [0.405, 0.772, 14.775], [3.12, 5.818, 10.681], [6.569, 7.898, 8.751], [5.704, 0.952, 7.793], [2.661, 9.099, 12.683], [4.111, 8.201, 10.681], [2.615, 1.918, 9.454], [7.184, 9.766, 6.203], [5.627, 4.313, 5.575], [6.888, 3.154, 7.46], [1.572, 4.394, 9.345], [9.786, 10.264, 6.101], [10.114, 6.482, 6.479], [3.222, 9.884, 6.421], [6.782, 3.162, 5.832], [9.505, -0.016, 14.996], [10.401, 8.004, 12.629], [4.653, 4.762, 6.841], [9.652, 3.538, 6.116], [5.689, 6.136, 10.477], [0.665, 6.671, 10.472], [3.261, 10.345, 7.973], [5.82, 2.793, 9.824], [4.367, 6.707, 11.202], [1.888, 6.001, 9.672], [2.172, 9.981, 10.338], [8.823, 4.462, 11.66], [9.175, 4.836, 8.738], [6.327, 1.685, 5.341], [5.993, 0.391, 6.269], [7.161, 9.895, 10.429], [3.403, 9.513, 11.34], [0.166, 2.249, 5.974], [3.303, 5.57, 6.416], [0.449, 1.272, 13.221], [5.41, 5.811, 7.807], [2.508, 6.942, 6.833], [2.604, 4.924, 13.573], [6.086, 3.047, 11.425], [7.767, 8.794, 9.47], [2.224, 7.022, 8.426], [3.272, 8.268, 6.341], [9.987, 6.098, 8.071], [8.67, 9.215, 6.632], [1.891, 0.118, 5.8], [8.775, 7.858, 10.379], [4.352, 3.371, 7.677], [6.728, 1.735, 12.045], [10.084, 5.055, 5.669], [0.534, 0.724, 6.504], [9.576, 4.419, 10.232], [1.067, 7.062, 6.122], [6.864, 9.884, 13.342], [7.271, 4.186, 11.644], [8.748, 9.251, 8.253], [8.274, 3.358, 5.26], [9.363, 3.619, 7.699], [5.638, 2.512, 8.266], [4.736, 3.592, 12.086], [0.339, 2.427, 12.139], [2.847, 7.308, 14.885], [9.938, 7.278, 11.281], [4.597, 10.316, 5.701], [0.81, 0.624, 8.133], [6.348, 6.304, 9.007], [1.617, 2.966, 10.118], [3.533, 6.104, 14.054], [2.168, 0.381, 9.023], [7.698, 5.417, 9.002], [9.123, 6.011, 12.181], [1.872, 3.133, 11.808], [0.307, 7.233, 18.531], [1.77, -0.156, 14.998], [6.902, 8.695, 19.61], [1.907, 0.47, 23.274], [1.844, 9.82, 19.59], [4.58, 5.368, 15.128], [3.656, 6.869, 23.706], [3.656, 9.676, 23.647], [7.155, 9.678, 23.654], [7.158, 1.62, 23.705], [3.657, 4.427, 23.652], [5.844, 1.107, 18.686], [5.149, 3.558, 17.742], [5.346, 6.245, 17.877], [8.896, 4.473, 21.698], [1.926, 8.532, 18.027], [8.905, 7.195, 21.891], [8.906, 0.473, 23.277], [5.405, 9.721, 21.693], [6.66, 0.76, 16.021], [3.742, 5.803, 19.785], [5.29, 9.926, 19.624], [0.257, 8.547, 20.004], [1.907, 5.721, 23.279], [9.028, 6.956, 17.593], [3.26, 2.189, 14.144], [8.895, 9.722, 21.692], [8.798, 1.832, 17.975], [7.154, 4.429, 23.66], [5.405, 4.473, 21.697], [5.408, 0.472, 23.278], [3.994, 1.005, 16.762], [5.634, 4.768, 19.607], [3.658, 8.501, 20.046], [3.656, 1.617, 23.704], [0.157, 3.058, 22.179], [0.22, 2.336, 17.823], [1.906, 4.609, 19.578], [1.904, 4.469, 21.696], [1.926, 6.053, 18.089], [3.658, 8.307, 22.176], [1.907, 1.942, 21.887], [5.407, 7.194, 21.893], [1.904, 9.718, 21.691], [3.56, 7.271, 18.417], [8.845, 4.513, 19.557], [0.154, 9.677, 23.644], [0.157, 6.869, 23.704], [3.524, 0.54, 19.69], [0.126, 3.26, 19.948], [0.157, 8.306, 22.174], [2.129, 3.239, 18.07], [7.156, 3.063, 22.181], [7.051, 7.485, 18.028], [7.158, 6.871, 23.707], [3.657, 3.058, 22.178], [0.067, 5.805, 19.846], [7.019, 2.182, 17.414], [0.158, 1.618, 23.703], [8.905, 5.723, 23.282], [5.409, 1.945, 21.892], [7.123, 3.375, 20.097], [8.838, 5.14, 16.306], [5.408, 5.722, 23.282], [8.907, 1.946, 21.89], [0.155, 4.427, 23.65], [7.266, 6.036, 19.673], [3.74, 2.087, 18.451], [3.76, 3.331, 20.072], [1.906, 7.192, 21.889], [1.04, 0.747, 18.605], [7.156, 8.312, 22.178], [3.279, 3.427, 12.981], [9.702, 3.468, 12.605], [5.304, 10.075, 16.448], [8.461, 7.984, 14.526], [3.326, 0.873, 15.152], [10.023, 4.344, 17.666], [7.491, 4.344, 17.878], [4.816, 8.972, 17.836], [2.849, 8.949, 14.346], [5.868, 4.85, 16.32], [7.097, 6.239, 16.106], [7.134, 3.646, 15.62], [9.964, 5.709, 14.869], [9.587, 6.935, 13.746], [6.292, 0.1, 11.755], [0.237, 2.119, 10.534], [7.785, 9.647, 14.869], [6.821, 8.868, 16.414], [4.56, 0.091, 11.546], [0.488, 1.947, 15.867], [4.465, 6.661, 12.825], [4.263, 9.817, 14.989]]}, "run_times": ["melt and quench of 2 cells with the learned potential PET-MAD, 64 runs (166 atoms): 2,433 to 7,485 s each on 4 vCPUs (AMD EPYC, Intel Xeon).", "r²SCAN relaxation, 128 runs (166 atoms): 93 to 1,123 s each on 16 vCPUs (AMD EPYC, Intel Xeon).", "HSE06 single point, 4 runs (166 atoms): 483 to 681 s each on 16 vCPUs (AMD EPYC)."]}